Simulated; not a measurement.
{"formula": "LaYZn2As2O2", "space_group": "P4mm", "property": "point defect", "of": {"defect": "Se on As's site", "site": ["As", "1a", 0, 0, 0.456]}, "method": {"name": "DD-RSH-CAM supercell at one k-point, with the atoms held where r²SCAN left them after a search in PBEsol, and corrected for its size", "program": "VASP 6.6.1, with our DFT code for the band gap and the permittivities, and pydefect 0.10.1 for the correction", "known_error": "Seventeen donors' levels were 0.19 eV from measured ones on average, but the six deeper than 0.1 eV were 0.4 off and the worst 1.7."}, "notes": ["Charges from +1 to −1 were calculated, in a supercell of 64 atoms whose images lie 11.4 Å apart. There, at one mean-value k-point, away from Γ, VASP relaxed twelve defect structures with PBEsol, and then, with r²SCAN, the best at each charge that the defect held. A relaxation stops, often at its first step in the second functional, once it is predicted to gain under 4 meV more in the first or 8 meV in the second, and that gain is counted. One that runs out of steps may have up to 50 meV left. The size correction (after Kumagai and Oba) uses a static permittivity of 19 to 28 by axis. Of two sites it is on the one that is lowest at a charge of +1, by 0.04 eV in PBEsol. Its other charges were started only there, and on another site its levels may differ.", "VASP then ran DD-RSH-CAM on four of the defect's structures and on the perfect cell, with the atoms held. Those are the states that were stable in r²SCAN or might become so, and the hybrid hasn't tested any other charge. The valence-band top is the perfect cell's highest level, moved by r²SCAN's step from its k-point to the true top, and the gap of 1.8 eV is DD-RSH-CAM's by our DFT code. DD-RSH-CAM's share of exact exchange falls from 100% at short range to 11% at long range, which is the inverse of the crystal's electronic permittivity, and is half way between at 0.4 Å.", "Only the nearest neighbours are listed, so longer bonds may be left out.", "The remaining notes are on the crystal's structure and ground state.", "The gap in r²SCAN is typically 20 to 30% too narrow, by our tests."], "caution": "Some of these results are doubtful; see the notes after them.", "values": {"host_band_gap_eV": 1.78, "stable_charges": [1, -1], "further_charges_may_be_stable": true, "transition_levels": [{"charges": "+1/-1", "above_valence_band_eV": 1.76, "below_conduction_band_eV": 0.03}]}, "structure": {"cell": {"a": 4.014, "c": 9.005}, "sites": [["La", "1a", 0, 0, 0], ["Y", "1b", 0.5, 0.5, 0.2555], ["Zn", "2c", 0.5, 0, 0.6294], ["As", "1a", 0, 0, 0.456], ["As", "1b", 0.5, 0.5, 0.8042], ["O", "2c", 0.5, 0, 0.1415]], "relaxed_in": "r²SCAN", "starting_structure": "a calculated one from the Open Quantum Materials Database"}, "ground_state": {"method": "r²SCAN", "program": "our DFT code", "energy_above_hull_meV_per_atom": 10, "magnetic_order": "none"}, "notes_on_the_results": {"notes": ["As the Fermi level rises through the gap, the defect's charge goes from +1 to −1. (+1/−1) lies 1.76 eV above the valence-band top and 0.03 eV below the conduction-band bottom. It takes more than one electron at once, but there the charge 0 lies 0.02 eV higher by a hydrogen-like estimate, so near that a negative U isn't shown.", "Counting from the valence-band top, the study from r²SCAN's energies, in HSE06's gap of 1.6 eV, has (+1/0) shallow, under 0.01 eV from the conduction-band bottom by a hydrogen-like model.", "At a charge of +1, it has 4 Zn at 2.61 to 2.64 Å and 4 Y at 3.43 Å, where As had 4 Zn at 2.54 Å and 4 Y at 3.36 Å. At a charge of −1, it has 4 Zn at 2.47 to 3.19 Å and 4 Y at 2.90 to 3.45 Å, where As had 4 Zn at 2.54 Å and 4 Y at 3.36 Å, and lies 0.6 Å off the site.", "A charge of 0 came out stable in r²SCAN, and here its energy is only an estimate, so the level that skips it may be false.", "The level (+1/−1) lies so near the conduction-band bottom that the charge −1 may not be stable. In our tests on nine oxides of Zn, Cd or main-group metals, DD-RSH-CAM's gap was always wider than the measured one, by 0.7 eV on average. So this gap may be too wide, and levels may lie nearer one edge or both than is given."]}, "run_times": {"this_property": ["Our DFT code, r²SCAN DFPT permittivity and Born charges with their ground state (8 atoms, 144 k-points, 486-point k-mesh for the density and further k-points of its own for the field's response): 63 s on 16 vCPUs (AMD EPYC).", "Our DFT code, RPA@r²SCAN dielectric matrix at one q-point with its ground state (8 atoms, 4 k-points, 1,302 empty bands, 150 eV screening cutoff): 29 s on 16 vCPUs (Intel Xeon).", "Our DFT code, DD-RSH-CAM single point (8 atoms, 147 k-points): 67 s on 16 vCPUs (Intel Xeon).", "Our DFT code, DD-RSH-CAM's screened stand-in single point with band energies (8 atoms, 147 k-points, bands at 1 k-point): 1.9 min on 16 vCPUs (Intel Xeon).", "Our DFT code, r²SCAN single point (8 atoms, 64 k-points): 22 s on 4 vCPUs (Intel Xeon).", "Our DFT code, HSE06 single point with band energies (8 atoms, 147 k-points, bands at 1 k-point): 1.8 min on 16 vCPUs (Intel Xeon).", "Our DFT code, r²SCAN single point with band energies (8 atoms, 128 k-points, bands at 4 k-points): 14 s on 4 vCPUs (Intel Xeon).", "Our DFT code, r²SCAN DFPT Γ-point phonons, permittivity and Born charges with their ground state (8 atoms, 144 k-points, 486-point k-mesh for the density and further k-points of its own for the field's response): 90 s on 16 vCPUs (Intel Xeon).", "pydefect, finite-size charge corrections, 13 runs: 1 to 4 s each on 4 vCPUs, summing to 22 s.", "Its runs, timed or not, include those on the perfect crystal, and the semilocal search for the defect's structures."]}}